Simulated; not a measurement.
{"formula": "Pd2Ag3Au", "space_group": "Cmmm", "property": "orbital make-up of the electronic states", "method": {"name": "r²SCAN, with Löwdin's projections of the states", "program": "our DFT code", "known_error": "In our tests on 61 crystals, our DFT code and VASP agreed within 0.05 eV on a centre and 1 point on a share nine times in ten, but another choice of orbitals often changes a share by 10 to 60% of itself, and typically moves a centre by 0.1 eV, or by 0.3 for an early metal's d and 0.7 for a metal's p."}, "notes": ["Our DFT code projects the states on free atoms' orbitals, made orthogonal by Löwdin's method, and our own script averages over energy, so counts and shares are approximate.", "A shell's centre is the mean energy of the middle 80% of its filled states, over all its element's atoms, and its marks are the means around their 10% and 90% points. Its count includes its share of the bonds, so a formally empty shell has one too.", "Energies are from the Fermi level, and states are counted down to −12 eV. A shell may have gaps between its marks, so its centre is a mean and needn't be a level. Weight in a distant band can pull a mark far out, and the centre too.", "Densities of states are of both spins, and are converged to about 5%, except beside narrow peaks and in dips. Those at the Fermi level are averaged over about 0.1 eV, so beside a steep edge they take in its tail.", "These states are calculated without spin–orbit coupling, which would split Au 5d."], "caution": "Some of these results are doubtful; see the notes after them.", "structure": {"cell": {"a": 4.068, "b": 12.143, "c": 3.993}, "sites": [["Pd", "4i", 0, 0.3331, 0], ["Ag", "2c", 0.5, 0, 0.5], ["Ag", "4j", 0, 0.169, 0.5], ["Au", "2a", 0, 0, 0]], "relaxed_in": "r²SCAN", "starting_structure": "a calculated one from the Alexandria database"}, "values": {"filled_shells": {"Pd 4d": {"electrons_per_atom": 9.5, "centre_eV": -1.98, "lower_mark_eV": -4.5, "upper_mark_eV": -0.8}, "Ag 4d": {"electrons_per_atom": 9.9, "centre_eV": -4.4, "lower_mark_eV": -5.7, "upper_mark_eV": -2.5}, "Au 5d": {"electrons_per_atom": 9.8, "centre_eV": -4.1, "lower_mark_eV": -5.8, "upper_mark_eV": -2.0}}, "states_at_the_fermi_level_per_eV_per_atom": 0.3, "mean_states_per_eV_per_atom_in_ranges_from_the_fermi_level": {"−1.5 to 0 eV": 1.11, "−0.3 to 0 eV": 0.32, "0 to 0.3 eV": 0.28, "0 to 1.5 eV": 0.25}, "shares_at_the_fermi_level_percent": {"Pd 4d": 31, "Ag 4d": 11, "Au 5d": 3, "the rest": 55}, "states_at_the_fermi_level_per_eV_per_atom_of_its_element": {"Pd 4d": 0.28, "Ag 4d": 0.068, "Au 5d": 0.056}}, "ground_state": {"method": "r²SCAN", "program": "our DFT code", "energy_above_hull_meV_per_atom": 5, "magnetic_order": "none"}, "notes_on_the_results": {"notes": ["Within 1.5 eV of the Fermi level the density of states, per eV and atom and averaged over about 0.1 eV, is highest (2.19) at −1.10 eV. Within 1.5 eV of the Fermi level it is lowest (0.21) at +1.20 eV.", "The rest of the states lies in shells that aren't named, such as most elements' outer s, or in no orbital, as between the atoms. At the Fermi level it is so large that the named shells are a poor description. Most metals' empty p shells aren't projected on, so their neighbours' counts and shares take in part of that weight."]}, "run_times": {"this_property": ["Our DFT code, r²SCAN single point with density of states (6 atoms, 9×9×9 k-mesh, 17×17×17 k-mesh for the density of states): 19 s on 16 vCPUs (AMD EPYC)."]}}